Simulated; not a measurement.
{"formula": "Pb2MgPuO8", "space_group": "Cmmm", "property": "magnetic ground state among collinear orders", "method": {"name": "r²SCAN", "program": "dft", "known_error": "On compounds of Ce, Yb and the actinides in our tests, it told rightly whether a magnet has a net moment or is an antiferromagnet in 29 of 41, and gave moments to 30 of 43 that have no magnetic order."}, "notes": ["The moments are spins alone, and a site's is that within a sphere whose radius is about 0.4 of its atom's shortest bond.", "A label such as O3 counts that element's sites, in the structure's order.", "The values with spin–orbit coupling rest on a further run, with no atom moved and the spins started along c. All the others leave it out. A small change in an actinide's spin doesn't show that the coupling matters little.", "A partly filled 5f shell has several states in r²SCAN, and a calculation can end in one that is up to 0.1 eV per atom above the lowest, with another gap and another ranking of the magnetic orders.", "The moments on plutonium are the spins alone, without the orbital moment, which opposes the spin and is usually as large or larger. The real moments on plutonium, and their order, may be quite different, or they may vanish.", "r²SCAN puts the filled 5f levels of plutonium too high and the empty ones too low, so the real gap may be much wider than r²SCAN's, as it was by 1.5 to 2 eV in our tests of three dioxides."], "caution": "Some of these results are doubtful; see the notes after them.", "structure": {"cell": {"a": 7.103, "b": 7.107, "c": 6.464}, "sites": [["Pb", "4k", 0, 0, 0.2431], ["Mg", "2b", 0.5, 0, 0], ["Pu", "2c", 0.5, 0, 0.5], ["O", "4g", 0.202, 0, 0], ["O", "4h", 0.193, 0, 0.5], ["O", "8n", 0, 0.3165, 0.2646]], "relaxed_in": "r²SCAN", "starting_structure": "a calculated one from the Alexandria database"}, "values": {"magnetic_order": "antiferromagnetic", "kind_of_order_is_decided_in_this_method": true, "net_moment_μB_per_formula_unit": 0.0, "site_moments_μB": {"Pu": [2.0, -2.0], "O3": [0.09, -0.09]}, "with_spin_orbit": {"sizes_of_spin_moments_μB": {"Pu": 1.84}}, "without_it_on_the_same_k_points": {"sizes_of_spin_moments_μB": {"Pu": 2.0}}, "list_of_orders": [{"order": "the ground state's order (spins opposed in all of the Pu–Pu pairs at 5.02 Å and all at 6.46 Å)", "energy_meV_per_magnetic_atom": -4.0}, {"order": "spins opposed in all of the Pu–Pu pairs at 5.02 Å and none at 6.46 Å", "energy_meV_per_magnetic_atom": -3.7}, {"order": "spins opposed in half of the Pu–Pu pairs at 5.02 Å and all at 6.46 Å", "energy_meV_per_magnetic_atom": -2.1}, {"order": "spins opposed in half of the Pu–Pu pairs at 5.02 Å and none at 6.46 Å", "energy_meV_per_magnetic_atom": -1.9}, {"order": "parallel spins", "energy_meV_per_magnetic_atom": 0}]}, "ground_state": {"method": "r²SCAN", "program": "dft", "energy_above_hull_meV_per_atom": 55}, "notes_on_the_results": {"notes": ["By their coarse meshes of k-points, the list's energies can be several meV off.", "Spins are opposed in all of the Pu–Pu pairs at 5.02 Å and in all at 6.46 Å.", "This is the lowest state found from seven collinear starts. The list's distances and energies, per Pu, are from rougher runs with fewer k-points, on the structure relaxed from parallel spins. With the full k-points, and relaxed only where that promised a gain, this state lies 3.9 meV per Pu below parallel spins. Relaxing this order promised next to no gain, so its structure is the one to which the parallel start relaxed. The list leaves out further states, from −0.1 up."]}}